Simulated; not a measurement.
{"formula": "Cu2ZnSiS4", "space_group": "Pmn2_1", "property": "relaxed structure and ground state", "method": {"name": "r²SCAN+rVV10", "program": "dft", "in_general": "The crystal is relaxed with density functional theory in a plane-wave PAW code, using r²SCAN+rVV10, with spin. That is r²SCAN, a meta-GGA functional, with the nonlocal rVV10 term for dispersion forces. DFT starts from a learned potential's guess (PET-MAD or PET-OMat) where that lies near the starting structure, and from the starting structure too where the guess goes far. A few collinear magnetic orders are tried wherever a moment survives, and the relaxation keeps the starting symmetry unless such an order lowers it. All this is at 0 K, for perfectly ordered crystals, without zero-point energy, spin–orbit coupling or a Hubbard U."}, "structure": {"cell": {"a": 7.28, "b": 6.384, "c": 6.098}, "sites": [["Cu", "4b", 0.248, 0.1718, 0], ["Zn", "2a", 0, 0.3479, 0.4904], ["Si", "2a", 0, 0.6704, 0.9892], ["S", "2a", 0, 0.3547, 0.8731], ["S", "2a", 0, 0.6803, 0.3405], ["S", "4b", 0.2376, 0.8347, 0.8705]], "relaxed_in": "r²SCAN+rVV10", "starting_structure": "a measured one from the Crystallography Open Database", "before_relaxation": {"space_group": "Pmn2_1", "cell": {"a": 7.437, "b": 6.4, "c": 6.139}, "sites": [["Cu", "4b", 0.2474, 0.1743, 0], ["Zn", "2a", 0, 0.3475, 0.496], ["Si", "2a", 0, 0.6743, 0.9921], ["S", "2a", 0, 0.3611, 0.874], ["S", "2a", 0, 0.6784, 0.3411], ["S", "4b", 0.2373, 0.8276, 0.8783]]}}, "values": {"volume_Å3_per_atom": 17.71, "density_g_per_cm3": 4.09, "formation_energy_eV_per_atom": -0.679, "cohesive_energy_eV_per_atom": 4.06, "band_gap_eV": 1.81, "least_direct_gap_eV": 1.81, "magnetic_order": "none"}, "measured": ["Measured at an unlisted temperature: a = 7.437 Å, b = 6.400 Å and c = 6.139 Å (Rosmus and Aitken, Acta Crystallographica E, 2011; COD 2229829). The relaxed volume is 3.0% smaller. In the measured cell, the relaxed fractional coordinates put every atom within 0.06 Å of its measured place."], "notes_on_the_results": {"notes": ["Relaxed Cu₂ZnSiS₄: space group Pmn2_1, 16 atoms in the primitive cell, 17.71 Å³ per atom, 4.09 g/cm³", "Neighbours: Cu has 4 S (1 at 2.26, 1 at 2.28 and 2 at 2.29 Å) [CuS₄ tetrahedron, angles 106 to 113°]. Zn has 4 S (1 at 2.31, 1 at 2.33 and 2 at 2.35 Å) [ZnS₄ tetrahedron]. Si has 4 S (2 at 2.14 and 2 at 2.15 Å) [SiS₄ tetrahedron]. S1 has 1 Si at 2.14 Å, 2 Cu at 2.29 Å and 1 Zn at 2.33 Å. S2 has 1 Si at 2.14 Å, 2 Cu at 2.28 Å and 1 Zn at 2.31 Å. S3 has 1 Si at 2.15 Å, 2 Cu at 2.26 and 2.29 Å and 1 Zn at 2.35 Å. The shortest Cu–Zn distance is 3.57 Å, Cu–Cu 3.61 Å, Zn–Si 3.64 Å and Cu–Si 3.64 Å.", "Formation energy: −0.679 eV per atom, from fcc Cu (space group Fm-3m), hcp Zn (space group P6_3/mmc), Si (space group Fd-3m) and orthorhombic S₈ (space group Fddd).", "Magnetism: no moments survive from a start with parallel spins.", "Band gap (r²SCAN+rVV10): 1.81 eV, direct, at Γ."]}, "run_times": {"this_calculation": ["r²SCAN+rVV10 single point, 2 runs (16 atoms): 51 s (150 k-points) and 58 s (36 k-points, spin-polarised) on 4 vCPUs.", "r²SCAN+rVV10 relaxation (16 atoms, 36 k-points, 5 steps): 33 s on 4 vCPUs (Intel Xeon).", "r²SCAN+rVV10 single point with band energies, 2 runs (16 atoms, 36 k-points): 17 s (bands at 4 k-points) and 34 s (bands at 72 k-points) on 4 vCPUs (Intel Xeon 6975P-C).", "Together these used 13 vCPU-minutes."]}}